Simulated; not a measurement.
{"formula": "Mn3Co2RuAs3", "space_group": "Amm2", "property": "relaxed structure and formation energy", "method": {"name": "r²SCAN", "program": "dft", "known_error": "On magnetic metals in our tests, it missed measured formation enthalpies by 0.08 eV per atom and volumes by 2% on average. Its competing phases and elements may have used any of our builds. Put on one zero, their energies agreed within 0.13 meV per atom in nine of ten, but about one magnetic run in fifty ended in another state."}, "notes": ["A learned potential took the relaxation's first steps, and DFT finished it. No distortion of lower symmetry was looked for, except any that an order of spins or orbitals brings, so the crystal may be unstable against one.", "The hull is built from a list of measured and predicted phases of these elements, in the same method. Most of those were relaxed by a learned potential and then loosely by DFT, which in a few left the potential's cell as it was.", "In our tests the cohesive energies of 22 transition metals missed by 0.4 eV per atom on average, and a compound carries its elements' errors in proportion.", "The states at the Fermi level are averaged over about 0.1 eV.", "A label such as Mn1 counts that element's sites, in the structure's order.", "Our list of phases has no other structure of this formula, so none was compared.", "r²SCAN puts the magnetic metals Cr, Fe and Co too low in energy beside many of their compounds, so one that has been made can seem unstable, most of all where that element is among its competing phases. In our tests, the formation energies of CoSb, Co₂P, Zr₂Co, HfCo₂, FeGe, FeSi and Cr₃Si lay about 0.1 to 0.2 eV per atom above measured ones, but those of Pt's alloys with Cr or Fe (CrPt₃, FePt, FePt₃ and Fe₃Pt) lay about as far below.", "r²SCAN can give a metal moments that are too large, or that the real one lacks, and can choose the wrong order.", "r²SCAN's large moments on Mn made several metals' volumes over 5% too large in our tests."], "values": {"formation_energy_eV_per_atom": -0.304, "energy_above_hull_meV_per_atom": 46, "cohesive_energy_eV_per_atom": 4.09, "band_gap_eV": 0.0, "states_at_fermi_level_per_eV_per_atom": 0.48, "unenhanced_sommerfeld_coefficient_mJ_per_K2_per_mol_of_atoms": 1.13, "density_g_per_cm3": 8.19, "volume_Å3_per_atom": 13.71, "magnetic_order": "ferromagnetic", "kind_of_order_is_decided_in_this_method": true, "net_moment_μB_per_formula_unit": 12.6, "dimensions_of_bonding": 3, "is_polar": true, "nearest_neighbours_Å": {"Co–As": 2.35, "Ru–As": 2.44, "Mn–As": 2.53}, "neighbours": {"Mn1": "5 As (1 at 2.53 and 4 at 2.63 Å), 2 Ru at 2.84 Å and 4 Co at 2.87 Å", "Mn2": "5 As (2 at 2.60, 2 at 2.63 and 1 at 2.65 Å), 4 Co (2 at 2.73 and 2 at 2.99 Å) and 2 Ru at 2.89 Å", "Co": "4 As (1 at 2.35, 1 at 2.36 and 2 at 2.38 Å), 1 Co at 2.64 Å, 6 Mn (2 at 2.73, 2 at 2.87 and 2 at 2.99 Å) and 1 Ru at 2.74 Å [CoAs₄ tetrahedron, angles 99 to 115°]", "Ru": "4 As (2 at 2.44 and 2 at 2.46 Å), 2 Co at 2.74 Å and 6 Mn (2 at 2.84 and 4 at 2.89 Å) [RuAs₄ tetrahedron, angles 96 to 117°]", "As1": "4 Co at 2.38 Å, 2 Ru at 2.46 Å and 3 Mn (1 at 2.53 and 2 at 2.65 Å) [AsCo₄Ru₂Mn₃ tricapped trigonal prism]", "As2": "2 Co at 2.35 and 2.36 Å, 1 Ru at 2.44 Å and 6 Mn (2 at 2.60 and 4 at 2.63 Å) [AsCo₂RuMn₆ tricapped trigonal prism]"}, "shortest_distances_of_other_pairs_Å": {"Mn–Mn": 3.2, "Ru–Ru": 3.65}, "lowest_mixture_of_other_formulas": [{"formula": "MnCoAs", "space_group": "P4/nmm", "share_of_atoms": 0.667, "formation_energy_eV_per_atom": -0.332, "structure_is_by_analogy": true}, {"formula": "MnRuAs", "space_group": "P-62m", "share_of_atoms": 0.333, "formation_energy_eV_per_atom": -0.387, "structure_is_from": "the Materials Project"}], "energy_above_that_mixture_meV_per_atom": 46}, "structure": {"cell": {"a": 3.654, "b": 10.644, "c": 6.345}, "sites": [["Mn", "2a", 0, 0, 0], ["Mn", "4d", 0, 0.209, 0.3759], ["Co", "4e", 0.5, 0.1241, 0.7203], ["Ru", "2b", 0.5, 0, 0.3423], ["As", "2a", 0, 0, 0.6019], ["As", "4e", 0.5, 0.1704, 0.0845]], "relaxed_in": "r²SCAN", "before_relaxation": {"source": "a calculated one, made by putting other elements into a structure from the Materials Project or the Crystallography Open Database and relaxing it with the learned potential PET-OMat", "space_group": "Amm2", "cell": {"a": 3.627, "b": 10.673, "c": 6.312}, "sites": [["Mn", "2a", 0, 0, 0], ["Mn", "4d", 0, 0.2042, 0.3876], ["Co", "4e", 0.5, 0.1264, 0.7258], ["Ru", "2b", 0.5, 0, 0.3407], ["As", "2a", 0, 0, 0.6072], ["As", "4e", 0.5, 0.1717, 0.0868]]}}, "notes_on_the_results": {"notes": ["Through its 5 As, each Mn shares edges with 6 Mn, 4 Co and 2 Ru, and corners with 10 Mn (Mn–As–Mn 114 to 140°), 4 Co and 2 Ru. Through its 4 As, Co shares edges with 6 Mn, 1 Co and 1 Ru, and corners with 6 Mn, 6 Co (Co–As–Co 101 to 143°) and 4 Ru. Through its 4 As, Ru shares edges with 6 Mn and 2 Co, and corners with 6 Mn, 8 Co and 2 Ru (Ru–As–Ru 96°).", "The formation energy is relative to antiferromagnetic δ-Mn (lower in r²SCAN than its usual form), ferromagnetic fcc Co (lower in r²SCAN than its usual form), hcp Ru and black As (not its usual form)."]}, "run_times": {"relaxation_and_ground_state": ["The learned potential PET-OMat, first guess at the structure, which DFT may not use (9 atoms): 7 s on 4 vCPUs (AMD EPYC).", "r²SCAN single point, 19 runs (spin-polarised): from 26 s (9 atoms, 336 k-points, light settings) to 3.8 min (18 atoms, 384 k-points) on 4 vCPUs, summing to 29 min.", "r²SCAN single point, 3 runs (18 atoms, spin-polarised, light settings): from 13 s (168 k-points) to 51 s (180 k-points) on 16 vCPUs (AMD EPYC), summing to 84 s.", "r²SCAN relaxation (9 atoms, 300 k-points, spin-polarised, 9 steps): 5.8 min on 4 vCPUs (AMD EPYC 7R43).", "r²SCAN relaxation (18 atoms, 144 k-points, spin-polarised, 6 steps): 6 s on one H100 GPU.", "r²SCAN relaxation (18 atoms, 144 k-points, spin-polarised, 6 steps): 55 s on 16 vCPUs (AMD EPYC).", "r²SCAN single point with band energies (9 atoms, 720 k-points, bands at 296 k-points, spin-polarised): 92 s on 4 vCPUs (Intel Xeon 6975P-C).", "Together these used 3.0 vCPU-hours and 6 s of an H100."]}}